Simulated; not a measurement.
{"formula": "Sc2Se3", "space_group": "Fddd", "property": "lattice thermal conductivity", "of": {"temperature_K": 600}, "method": {"name": "the phonons' Boltzmann equation with three-phonon, four-phonon and isotope scattering, and wave-like tunnelling between branches, on forces from r²SCAN", "program": "The DFT code, phono3py 4.13 and FourPhonon 1.3, with our own scripts for the force constants", "known_error": "In our test of r²SCAN near 300 K on 44 crystals that are bonded in three dimensions, it lay typically 13% above single crystals' measured values and 50% above polycrystals', and one in ten was off by a factor of 2."}, "notes": ["The conductivity is a mean over directions, for the perfect lattice as it is at 0 K, whether or not that survives to this temperature.", "The force constants were fitted to the forces in 70 randomly displaced supercells, with Born charges found by perturbation theory with r²SCAN.", "The strongest bonds set the cubic forces' share, which says little of a loosely held atom.", "The carriers' medians are weighted by the heat that each mode carries, and that of the free path needn't be the product of the other two. These medians follow whichever modes still carry the heat, so more scattering can raise them.", "Branches are counted from the lowest at each wavevector.", "The phonons' mesh has 300 wavevectors, and a listed mode's share of the heat is that of all its equivalent wavevectors together. The modes nearest Γ also stand for the longer waves that the mesh misses, so their shares, and those of the lowest frequencies, depend on the mesh.", "Tunnelling between branches is in the conductivity, and is left out of the shares of the heat and of the medians. Tunnelling isn't calculated again for any figure in grains, with one isotope or without four-phonon scattering.", "The grains' walls are taken to scatter every phonon.", "Wavevectors q are in the reciprocal axes of the conventional cell."], "structure": {"origin_choice": 2, "cell": {"a": 7.724, "b": 10.88, "c": 23.077}, "sites": [["Sc", "16g", 0.125, 0.125, 0.042], ["Sc", "16g", 0.125, 0.125, 0.3762], ["Se", "16e", 0.3704, 0.125, 0.125], ["Se", "32h", 0.1198, 0.3722, 0.2066]], "relaxed_in": "r²SCAN", "starting_structure": "a calculated one from the Materials Project"}, "values": {"conductivity_W_per_m_K": 2.1, "conductivity_by_axis_W_per_m_K": {"a": 2.1, "b": 2.1, "c": 2.0}, "isotopically_pure_conductivity_W_per_m_K": 2.1, "conductivity_in_100_nm_grains_W_per_m_K": 1.5, "lattice_thermal_diffusivity_mm2_per_s": 1.2, "isochoric_heat_capacity_MJ_per_m3_K": 1.68, "heat_carriers": {"median_free_path_nm": 28, "median_speed_km_per_s": 2.5, "median_lifetime_ps": 9.4, "percent_of_heat_capacity_that_carries_half_the_heat": 0.7}, "frequency_below_which_heat_is_carried_cm-1": {"50%": 45, "90%": 107}, "percent_of_heat_by_frequency_cm-1": {"0 to 20": 11, "20 to 40": 34, "40 to 60": 26, "60 to 80": 13, "80 to 100": 5, "100 to 120": 3, "120 to 140": 1, "140 to 160": 1, "160 to 180": 1, "over 180": 4}, "percent_of_heat_by_branch": {"1": 31, "2": 20, "3": 21, "4": 5, "5": 6, "6": 2, "7 to 60": 14}, "modes_that_carry_the_most_heat": [{"branch": 2, "at": "q = (0, 1/5, 0)", "equivalent_wavevectors": 2, "frequency_cm-1": 17, "speed_km_per_s": 2.6, "lifetime_ps": 120, "percent_of_heat": 4.1}, {"branch": 1, "at": "q = (0, 0, 1/3)", "equivalent_wavevectors": 2, "frequency_cm-1": 13, "speed_km_per_s": 2.6, "lifetime_ps": 130, "percent_of_heat": 3.2}, {"branch": 1, "at": "q = (1/5, 0, 1/3)", "equivalent_wavevectors": 4, "frequency_cm-1": 26, "speed_km_per_s": 2.5, "lifetime_ps": 44, "percent_of_heat": 3.2}, {"branch": 1, "at": "q = (0, 1/5, 0)", "equivalent_wavevectors": 2, "frequency_cm-1": 16, "speed_km_per_s": 2.6, "lifetime_ps": 89, "percent_of_heat": 3.0}, {"branch": 1, "at": "q = (1/5, 0, 0)", "equivalent_wavevectors": 2, "frequency_cm-1": 23, "speed_km_per_s": 2.6, "lifetime_ps": 56, "percent_of_heat": 3.0}, {"branch": 3, "at": "q = (1/5, 0, 0)", "equivalent_wavevectors": 2, "frequency_cm-1": 37, "speed_km_per_s": 4.0, "lifetime_ps": 21, "percent_of_heat": 2.6}, {"branch": 3, "at": "q = (1/5, 1/5, 0)", "equivalent_wavevectors": 4, "frequency_cm-1": 46, "speed_km_per_s": 4.0, "lifetime_ps": 15, "percent_of_heat": 2.5}, {"branch": 3, "at": "q = (0, 0, 1/3)", "equivalent_wavevectors": 2, "frequency_cm-1": 24, "speed_km_per_s": 4.8, "lifetime_ps": 30, "percent_of_heat": 2.5}], "heat_capacity_weighted_anharmonic_linewidth_percent_of_frequency": 3.4, "cubic_forces_at_classical_thermal_displacements_percent_of_harmonic": 25, "four_phonon_percent_of_heat_carrying_phonons_scattering": 7, "tunnelling_percent_of_conductivity": 15}, "ground_state": {"method": "r²SCAN", "program": "dft", "energy_above_hull_meV_per_atom": 0, "magnetic_order": "none"}, "notes_on_the_results": {"notes": ["The conductivity would be 7% higher without four-phonon scattering, and 4% higher in the relaxation-time approximation.", "Our own correction for the longest sound waves, which phono3py's mesh samples poorly, gives 13% of the conductivity.", "A separate calculation of its harmonic spectrum, by frozen waves, found no imaginary mode at its own wavevectors.", "The remaining notes are on the crystal's structure and ground state.", "At its size, the gap in r²SCAN is typically 20 to 40% too narrow, by our tests, and can be under half the real one."]}, "run_times": {"this_property": ["Drawing of randomly displaced supercells: 2 s on 4 vCPUs (Intel Xeon).", "r²SCAN single point, 74 runs: from 18 s (60 atoms, 6 k-points) to 75 s (80 atoms, 2×2×2 k-mesh) on 16 vCPUs, summing to 49 min.", "r²SCAN DFPT permittivity and Born charges with their ground state (20 atoms, 48 k-points, further k-points of its own for the field's response): 1.9 min on 16 vCPUs (AMD EPYC).", "phono3py and FourPhonon, phonon Boltzmann transport with three-phonon scattering and randomly sampled four-phonon processes, after a fit of force constants to given forces (20 atoms, 300 three-phonon q-points): 2.9 min on 16 vCPUs (Intel Xeon).", "Together these used 14 vCPU-hours."]}}